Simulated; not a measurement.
{"film": "Ti5Si3", "face": "Ti₅Si₃(0001)", "precursor": "Ti(N(CH3)2)2Cl2", "co_reactants": ["SiHCl3", "H2"], "about": "A calculated cycle of thermal atomic layer deposition (ALD), in growth on one face of the film itself, so it says nothing of nucleation on another material. Its values are calculated, and use a measurement only where they say so. The precursor and the process may never have been tried, and volatility wasn't calculated. * marks an adsorbed species, (g) a gas and (s) a solid. Formulas show which atoms are joined, and no multiple bonds.", "caveat": "In rev-vdW-DF2's tests of this slab with Cl, CO and an adatom, a finer k-mesh than the energies' moved an energy of adsorption by up to 0.005 eV (0.2%), and more held layers by 0.08 eV (3.8%), where the percentages are of those energies' mean size. The moments lie in the slab's held underside, and the calculated crystal has none. They vary by a few μB a cell with the method and the k-mesh, at little cost in energy. r²SCAN+rVV10 would make the clean slab a stronger magnet, and 10 meV an atom lower than without spin, but that state isn't used.", "series": ["Thermal ALD on Ti₅Si₃(0001) with SiHCl3 and then H2, in which the metal's precursor changes", "Thermal ALD on Ti₅Si₃(0001) from Ti(N(CH3)2)2Cl2, in which the co-reactant changes", "Thermal ALD from Ti(N(CH3)2)2Cl2 and SiHCl3 and then H2, in which the film or its face changes"], "conditions": "Ti(N(CH3)2)2Cl2 at 10 Pa for 2 s, then SiHCl3 at 100 Pa for 10 s, then H2 at 100 Pa for 10 s, each followed by 5 s in vacuum.", "method": {"slab": "The slab was cut from the crystal at rev-vdW-DF2's lattice (a = 7.444, c = 5.105 Å), and is 7.7 Å thick, with its lowest 53% of atoms held and Si and Ti outermost. In rev-vdW-DF2 it had the lowest surface energy of 13 endings of 3 low-index faces that aren't polar, each in its smallest cell, at chemical potentials midway between those of the film's equilibria with its two neighbouring solids. It's a magnet in rev-vdW-DF2, with up to 0.3 μB on an atom, and the learned potentials that proposed its structures take no spin.", "dft": "Plane-wave PAW DFT in our DFT code. Each adsorbed fragment and each step was calculated alone on a slab about 11 to 14 Å wide. Learned potentials proposed poses and paths, and rev-vdW-DF2 gave the structures and the adsorbates' harmonic vibrations. r²SCAN+rVV10, optB88-vdW and RPBE are single points on those. optB88-vdW is close kin to rev-vdW-DF2, so their agreement shows little. RPBE has no dispersion, and can leave a molecule unbound on those structures, which acts as a false barrier to its landing, so its kinetics means little for bulky precursors. r²SCAN+rVV10 would make this slab a magnet, so for states with a moment it ran without spin, and rev-vdW-DF2's change with spin was added. ", "network": "The steps were listed by rule: the loss of each ligand, the scissions of small fragments, chosen transfers of H and of ligands, and the ways to volatile products. A step outside that list may be faster. A metal complex or silane that any of our cycles doses is taken only in the pose in which it lands, even where a step makes it on the face. Some have a form that is lower by 0.2 to about 2 eV, so such a step can be far too slow. A larger ligand breaks down only by the one or two routes that a rough search with the learned potential PET-MAD found easiest, and takes H in one order. That choice matters: for one Ru precursor, adding other cycles' carbon fragments cut the growth 7 to 600 times, and the precursor's own deposition thousands of times.", "rates": "Harmonic transition-state theory, on the adsorbates' own modes less a saddle's lowest, with those under 50 cm⁻¹ raised to that, and ideal gases with their full entropy. There's no tunnelling, and equivalent paths count once. Diffusion and a molecule's landing in its adsorbed state are assumed to have no barrier. An atom joins or leaves a solid, with no barrier, as a bare adatom. On a flat face a lone one usually lies well above the solid, so the last ligand may leave more easily at a real step or island. A metal atom can also do so with one of the face's O, as at a kink, and in a further run with one halogen. Either can give etching, which may or may not be real. Where DFT's layers of a compound film's own elements, or of Al or Zn, gather into islands, atoms also pass straight between those and the solids, which can speed etching as well as growth, though a step's values are a lone adatom's. Other atoms first have to leave theirs.", "simulation": "Our own mean-field rate equations, with 15 sites a nm² and nothing fitted to measurements, ran from the clean face for up to 100 cycles. Residues can go on building up for thousands, so even a growth that isn't marked as still changing may later fall, or stop. By-products never return, one with a metal, Si or B but no C or H leaves no faster than its vapour pressure in that functional allows (where it isn't also a reactant, and the calculated solids and 100 Pa of O2 can make it up; RPBE's is often many powers of ten above the others', and can give false etching), and the face keeps its structure. In a cycle, residues stay on top and block the face, and a solid that their chemical potentials favour is only noted. The precursor was also run by itself, on the steps that all its cycles on this face share, and once more with its metal's carbides, nitrides, oxides and phosphides free to grow and one atomic layer of the film within reach. Any carbon of its own can also become graphite, with no barrier, in a third such run, and in no other. In those three its own O, and its N except on a nitride, are crowded as its other fragments are. No other solid has a surface of its own, so the model can miss the growth of an oxide that ends a real window. The cycles ended sooner only where they repeated exactly, or were very slow to integrate. Any others are marked as still changing if their deposit varied by over 5% plus 0.005 atoms a nm² in the last 30, unless they swing. A swing's mean can depend on the time steps. The metal and each calculated compound of the film's two elements can grow, with no barrier to nucleation or to mixing, though a bare metal atom reaches a compound only through its pure solid, and one atomic layer of the earlier film can react in each cycle, or in the whole of a reactant's run by itself. Many windows rest on that depth. Si or B that nothing takes up stays adsorbed, so its dose limits itself by assumption. Bare foreign adatoms that are under 1e-20 a site name no solid, unless the face also holds islands of them, or bare carbon chains.", "crowding": "A fragment's binding weakens as in DFT's layers of it, or of one with the same two or more atoms other than H, and steeply beyond the densest, which a small cell can make too sharp for a large ligand. Any other, and NH3, is raised by the layer's spreading pressure times its van der Waals footprint, and if it's volatile by at most its binding. Any attraction in DFT's layers is left out, unless single atoms gather into islands. A gas with a calculated vapour pressure counts as volatile above 1e-4 Pa, a sharp switch that can itself start or stop the growth. Only this cycle's own layers lend their curves, so another cycle on this face may crowd the same fragment differently. A molecule that may lie on top of the layer takes almost no room, so one that evaporates slowly can pile up past a layer. A metal complex's saddle is raised as its reactants are, and any other by the mean of its two sides. There are no hydrogen bonds between unlike species, so NH3 and H2O are hindered too much. In 5678 of our rev-vdW-DF2 calculations of a fragment or a saddle in a layer of another, made after this rule was chosen, the mean rise was 0.52 eV, and 0.80 eV by this rule, whose mean error was 0.50 eV (77% of the rises' mean size). 40% of those layers were of O, CO, Cl or F, and 75% on pure metals. A full layer can jam, since a step's products need their whole size in it, which can give a false lack of growth. Growth can be very sensitive to those sizes: making one residue 7% smaller cut one cycle's a hundredfold, and giving fragments that differ only in H their own sizes, in place of one, moved some onsets by over 200 K, in several functionals alike. The model also assumes that H crowds only H, that bare metal atoms crowd only each other, that a co-reactant's own O, N, halogen, Si, B, Al or Zn species crowd only each other (but for O beside a halide or oxide precursor), and that all the rest crowd each other. In DFT's layers those groups do crowd each other. The assumption stands in for a real layer's defects and for reactions on top of it, so the groups' amounts can add up to more than a real face holds. One further run has a single group. Where a layer was calculated in two cells, and its lone fragment binds more strongly in the wider one than in the narrower, that gain is left out, as is any smaller repulsion."}, "checks_against_measurements": ["This model missed our pass mark against published processes (70% of each outcome right, and temperatures within 50 K, better than guessing their median and 75% in order). So did an earlier version, whose cases guided its changes. It ran at its own doses, on flat faces, and is fitted to no case, but wasn't built blind to any. Growth counted, self-limited or not, at any temperature that the paper tried, unless one foreign solid stayed favoured. The figures are rev-vdW-DF2's. Its new cases are too few for a pass. Of 6 processes that grew the metal, it grew it in 3, but all of those are just old cases with one more dose. In 6 that grew an oxide or a nitride, it grew no metal, but nothing else either. For 7 precursors, its temperatures of decomposition were a mean 219 K from the published ones (42% of the absolute temperature; +162 K with its sign), or 120 K (23%; +40 K) if their carbon can become graphite, against 85 K for guessing their median. Many of the published ones are only upper bounds, and one is disputed. On the old cases, which are no test of the changes, it grew the metal in 19 of the 24 that did (RPBE in 4, and rev-vdW-DF2 in 2 if every adsorbate crowds every other), and wrongly in 3 of the 11 that didn't. It was off by 78 K (16%; +58 K) in 18 lowest reported temperatures of growth, against 47 K for guessing, and by 267 K (50%; +255 K) in 8 of decomposition, or 126 K (24%; +37 K) with graphite, against 86 K. Temperatures outside 50 to 650 °C count as those ends, and without graphite 9 of the 15 precursors didn't decompose below 650 °C. Most of the processes that grew the metal burn the ligands of Ru, Rh or Ir, and none confirms the model's growth from a chloride, or of a silicide or an aluminide.", "The model also missed our pass mark on published processes for Co, Cu, Ni, Pt, W and four nitrides, with no silicide or aluminide among them. They were listed beforehand, but the model was then changed after runs on closely related cycles, and a few weren't calculated. In rev-vdW-DF2 it grew the metal in 13 of 15 that did (7 if every adsorbate crowds every other, and 4 in RPBE), though two of those were only a Cu precursor's own decomposition. The count stayed at 13 until more of nitrogen's steps were added, which made it 14, but that came after these results had been seen, so the gain is no test. It grew the metal in just 2 of 12 more that had been set aside as poorer tests. It grew a conducting nitride in 2 of 10 that did, and only from 450 °C. Of 28 that gave an oxide, another nitride or nothing, it wrongly grew the conductor in 11 (4 with that crowding), and nothing in 14. With O₂ or O₃ as the only co-reactant, all 12 processes of Co, Cu, Ni and W really gave oxides, but it gave the metal in 7. It was off by a mean 122 K (23% of the absolute temperature; +89 K with its sign) in 11 lowest reported temperatures of growth, most of all on the nitrides, against 79 K for guessing their median. In 11 temperatures of decomposition, many only bounds and none on Cu or Ni, it was off by 264 K (51%; +264 K), or 135 K (26%; +84 K) with graphite, against 66 K. Those figures count as 650 °C the 2 that didn't grow below that, and the 7 that didn't decompose (1 with graphite).", "Against the tabulated enthalpies of 26 whole reactions of 12 precursors (halides, carbonyls and RuO₄), for each molecule of precursor, the mean absolute error was 1.57 eV (47% of the mean size) in rev-vdW-DF2, 1.59 (47%) in r²SCAN+rVV10, 1.94 (57%) in optB88-vdW and 1.76 (52%) in RPBE. Every one was too far uphill in every method, so the methods' spread doesn't show this error. VASP repeated three of them in all but RPBE, and was a further 0.05 to 0.36 eV uphill (2% to 13% of the error). In rev-vdW-DF2, 93 differences between them of over 0.3 eV (5.1 on average) were 15% off, and 95% had the right sign. So rev-vdW-DF2 missed our pass mark (0.5 eV and 15%). For 3 that burn two precursors' ligands, the mean absolute error was 5.53 eV (8.9% of the mean size) in rev-vdW-DF2, 4.46 (7.1%) in r²SCAN+rVV10, 5.67 (9.1%) in optB88-vdW and 4.88 (7.8%) in RPBE. So rev-vdW-DF2 missed our pass mark (the same).", "Against 15 barriers of small molecules on Ru, Rh, Ir and NiAl, derived from measurements (three are those of functionals that match molecular beams, one of them RPBE), the mean absolute error was 0.41 eV (46% of the mean size) in rev-vdW-DF2, 0.50 (55%) in r²SCAN+rVV10, 0.35 (39%) in optB88-vdW and 0.16 (18%) in RPBE. On average rev-vdW-DF2 put the 7 from the gas 0.56 eV (77%) too low, the 5 splittings on the surface 0.29 eV (31%) too low and the 3 recombinations 0.28 eV (22%) too high. In rev-vdW-DF2, 29 differences between them of over 0.2 eV (0.87 on average) were 58% off, and 86% had the right sign. So rev-vdW-DF2 missed our pass mark (0.2 eV and 25%, with differences under 50% off and 85% right in sign). RPBE met it. Trends between faces are barely tested. No measured case had a halogen, a precursor or a large ligand, or was on Mo or a silicide.", "Against 9 binding energies of H, O and small molecules on Ru, Rh and Ir, derived from measurements, the mean absolute error was 0.33 eV (29% of the mean size) in rev-vdW-DF2, 0.49 (43%) in r²SCAN+rVV10, 0.33 (29%) in optB88-vdW and 0.29 (25%) in RPBE. In rev-vdW-DF2, all of them were too strong. RPBE's error is mostly that of NH₃ and two alkanes, which it binds too weakly or not at all. In rev-vdW-DF2, 7 differences between them of over 0.2 eV (0.61 on average) were 25% off, and 100% had the right sign. So rev-vdW-DF2 missed our pass mark (0.2 eV and 25%, with differences under 50% off and 85% right in sign). Trends between faces are barely tested. No measured case had a halogen, a precursor or a large ligand, or was on Mo or a compound."], "this_network": {"fragments": 78, "steps": {"with a saddle": 118, "with no saddle on their lowest proposed path": 7, "with an estimated top": 6, "dropped, since a fragment of theirs falls apart by itself": 1}, "layers": 18}, "how_steps_are_given": "Each functional's list is the reaction energy and the barrier (electronic, in eV), and log10 of the rate constant per second at 200, 300 and 400 °C. All are for the bare face, and count from reactants that lie apart, so crowding changes them. A rate is the constant times each reactant's coverage, and a landing's is for one site at its dose's pressure. The bonds and the prefactor are rev-vdW-DF2's, and the prefactor goes with the electronic barrier at 300 °C. The lists of fastest steps rank only scissions, chosen transfers and desorption, and not additions or most other reverse steps, which may be faster.", "cycle": {"simulation": "rev-vdW-DF2's at 400 °C", "outcome": "etching, with solid C favoured; a dose converts or removes nearly all of the main solid within reach, so the amounts may depend on that assumed depth; the precursor by itself deposits more if its residues can form Ti8C5", "route": "A closed route for one unit of film, which doesn't run at any useful rate. It's pieced together from the commonest steps in any of that simulation's cycles, with a preference for taking up a co-reactant and for ordinary by-products. On balance this route takes up no H2.", "net": {"reaction": "5 Ti(N(CH3)2)2Cl2(g) + 22 SiHCl3(g) → Ti5Si3(s) + 19 SiCl4(g) + 10 CH3NCH2(g) + 16 H2(g)", "electronic energy, and free energy at 200, 300 and 400 °C with each gas at 1 bar, in eV": {"rev-vdW-DF2": [17.3, 6.07, 4.2, 2.3], "r²SCAN+rVV10": [18.81, 7.59, 5.72, 3.82], "optB88-vdW": [18.53, 7.31, 5.43, 3.54], "RPBE": [16.8, 5.57, 3.7, 1.8]}, "agreement": "The functionals agree on the sign at 300 °C, where they differ by up to 2.02 eV, or 42% of its mean size.", "by_other_methods": {"about": "Enthalpy at 298 K, partly from measurement. The gases and the solid's free atoms are in each method, in Gaussians, with rev-vdW-DF2's vibrations. The atoms condense by their elements' measured enthalpies of sublimation (CRC Handbook, 2000), and a compound forms from its elements in rev-vdW-DF2. It has no spin–orbit coupling, whose lowering of a heavy atom would put deposition further downhill. No rate or simulation uses it. Against the tabulated enthalpies of 12 reductions of gaseous halides and oxides by H₂, the mean absolute error was 0.46 eV (20% of the mean size) in ωB97M-V, 0.55 (23%) in ωB97M(2) and 0.35 (15%) in CCSD(T). So ωB97M-V missed our pass mark (0.5 eV and 15%). On the 26 reactions by which the slabs' methods were checked, the mean absolute error was 0.72 eV (21% of the mean size) in ωB97M-V, 0.85 (25%) in ωB97M(2) and 0.32 (9.4%) in CCSD(T). On the 3 that burn ligands, the mean absolute error was 1.68 eV (2.7% of the mean size) in ωB97M-V, 1.68 (2.7%) in ωB97M(2) and 0.32 (2.1%) in CCSD(T) (on the 1 that gave a value). No scored case had Rh or Ir.", "enthalpy_at_25_°C_eV": {"CCSD(T)": 14.13, "ωB97M-V": 11.11, "ωB97M(2)": 13.62}}}, "doses": [{"dose": "Ti(N(CH3)2)2Cl2", "sum": "10/9 Ti5Si3(s) + 5 Ti(N(CH3)2)2Cl2(g) → 95/9 Ti* + 10/3 SiCl3* + 10 CH3NCH2(g) + 10 H*", "steps": [{"step": "Ti(N(CH3)2)2Cl2(g) → Ti(N(CH3)2)2Cl2*", "times": "5", "rev-vdW-DF2": [-3.4, 0.0, 3.7, 3.7, 3.7], "r²SCAN+rVV10": [-3.68, 0.0, 3.7, 3.7, 3.7], "optB88-vdW": [-3.46, 0.0, 3.7, 3.7, 3.7], "RPBE": [-1.18, 0.0, 3.7, 3.7, 3.7]}, {"step": "Ti(N(CH3)2)2Cl2* → Ti(CH3NCH2)(N(CH3)2)Cl2* + H*", "times": "5", "rev-vdW-DF2": [-1.22, 0.47, 9.4, 10.0, 10.5], "r²SCAN+rVV10": [-1.22, 0.6, 8.1, 8.9, 9.6], "optB88-vdW": [-1.1, 0.59, 8.2, 9.0, 9.6], "RPBE": [-0.89, 0.71, 6.9, 8.0, 8.7], "bonds_at_the_saddle": "C–H 1.48 Å", "log10_prefactor": 14.2}, {"step": "Ti(CH3NCH2)(N(CH3)2)Cl2* → Ti(N(CH3)2)Cl2* + CH3NCH2*", "times": "5", "rev-vdW-DF2": [-1.07, 0.08, 12.0, 12.1, 12.2], "r²SCAN+rVV10": [-1.1, 0.09, 11.8, 11.9, 12.1], "optB88-vdW": [-0.98, 0.1, 11.8, 11.9, 12.0], "RPBE": [-0.96, 0.06, 12.1, 12.2, 12.3], "bonds_at_the_saddle": "Ti–N 2.65 Å", "log10_prefactor": 12.8}, {"step": "Ti(N(CH3)2)Cl2* → TiCl2* + N(CH3)2*", "times": "5", "rev-vdW-DF2": [-0.04, 0.58, 6.6, 7.6, 8.4], "r²SCAN+rVV10": [-0.03, 0.66, 5.8, 7.0, 7.8], "optB88-vdW": [0.09, 0.6, 6.4, 7.5, 8.2], "RPBE": [0.21, 0.56, 6.9, 7.9, 8.6], "bonds_at_the_saddle": "Ti–N 3.43 Å", "log10_prefactor": 12.8}, {"step": "N(CH3)2* → CH3NCH2* + H*", "times": "5", "rev-vdW-DF2": [-1.29, 0.78, 5.8, 7.1, 7.9], "r²SCAN+rVV10": [-1.33, 0.81, 5.5, 6.8, 7.7], "optB88-vdW": [-1.24, 0.8, 5.6, 6.8, 7.7], "RPBE": [-1.05, 0.86, 4.9, 6.3, 7.3], "bonds_at_the_saddle": "C–H 1.84 Å", "log10_prefactor": 13.9}, {"step": "CH3NCH2* → CH3NCH2(g)", "times": "10", "rev-vdW-DF2": [2.88, 2.88, -12.1, -6.9, -3.2], "r²SCAN+rVV10": [3.06, 3.06, -14.1, -8.5, -4.6], "optB88-vdW": [2.79, 2.79, -11.2, -6.1, -2.6], "RPBE": [1.59, 1.59, 1.5, 4.4, 6.4], "log10_prefactor": 18.4}, {"step": "TiCl2* → TiCl* + Cl*", "times": "5", "rev-vdW-DF2": [-0.51, 0.35, 9.0, 9.6, 10.1], "r²SCAN+rVV10": [-0.51, 0.39, 8.6, 9.3, 9.8], "optB88-vdW": [-0.47, 0.33, 9.1, 9.7, 10.2], "RPBE": [-0.37, 0.38, 8.7, 9.4, 9.8], "bonds_at_the_saddle": "Ti–Cl 2.83 Å", "log10_prefactor": 12.7}, {"step": "TiCl* → Ti* + Cl*", "times": "5", "rev-vdW-DF2": [-0.4, 0.46, 7.8, 8.6, 9.2], "r²SCAN+rVV10": [-0.39, 0.51, 7.3, 8.2, 8.9], "optB88-vdW": [-0.36, 0.46, 7.8, 8.6, 9.2], "RPBE": [-0.2, 0.54, 7.0, 8.0, 8.7], "bonds_at_the_saddle": "Ti–Cl 2.94 Å", "log10_prefactor": 12.7}, {"step": "SiCl2* + Cl* → SiCl3*", "times": "10/3", "rev-vdW-DF2": [1.49, 2.11, -9.3, -5.4, -2.6], "r²SCAN+rVV10": [1.47, 2.27, -11.0, -6.7, -3.8], "optB88-vdW": [1.48, 2.07, -8.8, -5.0, -2.3], "RPBE": [1.27, 1.94, -7.4, -3.8, -1.3], "bonds_at_the_saddle": "Si–Cl 3.09 Å", "log10_prefactor": 13.2}, {"step": "1/4 Ti5Si4(s) → 5/4 Ti(s) + Si*", "times": "40/9", "reaction_energy_eV": {"rev-vdW-DF2": 1.54, "r²SCAN+rVV10": 1.71, "optB88-vdW": 1.47, "RPBE": 1.63}}, {"step": "Ti(s) → Ti*", "times": "50/9", "reaction_energy_eV": {"rev-vdW-DF2": 0.0, "r²SCAN+rVV10": 0.03, "optB88-vdW": 0.03, "RPBE": -0.03}}, {"step": "Cl* + Si* → SiCl*", "times": "10/3", "rev-vdW-DF2": [1.47, 1.53, -2.9, -0.1, 1.9], "r²SCAN+rVV10": [1.6, 1.68, -4.5, -1.4, 0.8], "optB88-vdW": [1.46, 1.49, -2.5, 0.3, 2.2], "RPBE": [1.27, 1.33, -0.8, 1.6, 3.4], "bonds_at_the_saddle": "Si–Cl 2.59 Å", "log10_prefactor": 13.3}, {"step": "SiCl* + Cl* → SiCl2*", "times": "10/3", "rev-vdW-DF2": [0.86, 1.5, -3.2, -0.4, 1.5], "r²SCAN+rVV10": [0.87, 1.5, -3.3, -0.5, 1.5], "optB88-vdW": [0.82, 1.42, -2.3, 0.3, 2.1], "RPBE": [0.66, 1.11, 0.9, 3.0, 4.5], "bonds_at_the_saddle": "Si–Cl 3.13 Å", "log10_prefactor": 12.7}, {"step": "Ti5Si3(s) + Si* → Ti5Si4(s)", "times": "10/9", "reaction_energy_eV": {"rev-vdW-DF2": -0.73, "r²SCAN+rVV10": -0.78, "optB88-vdW": -0.71, "RPBE": -0.79}}]}, {"dose": "SiHCl3", "sum": "95/9 Ti* + 22 SiHCl3(g) + 10/3 SiCl3* + 10 H* → 19/9 Ti5Si3(s) + 19 SiCl4(g) + 16 H2(g)", "steps": [{"step": "SiHCl3(g) → SiHCl3*", "times": "22", "rev-vdW-DF2": [-2.62, 0.0, 4.8, 4.8, 4.8], "r²SCAN+rVV10": [-2.68, 0.0, 4.8, 4.8, 4.8], "optB88-vdW": [-2.58, 0.0, 4.8, 4.8, 4.8], "RPBE": [-1.41, 0.0, 4.8, 4.8, 4.8]}, {"step": "SiHCl3* → SiHCl2* + Cl*", "times": "19/3", "rev-vdW-DF2": [-1.95, 0.05, 12.3, 12.4, 12.5], "r²SCAN+rVV10": [-2.05, 0.11, 11.7, 11.9, 12.1], "optB88-vdW": [-1.89, 0.02, 12.7, 12.7, 12.8], "RPBE": [-1.64, 0.17, 11.0, 11.3, 11.6], "bonds_at_the_saddle": "Cl–Si 2.46 Å", "log10_prefactor": 12.9}, {"step": "SiHCl3* → SiCl3* + H*", "times": "47/3", "rev-vdW-DF2": [-1.44, 0.3, 9.7, 10.2, 10.6], "r²SCAN+rVV10": [-1.54, 0.3, 9.7, 10.2, 10.6], "optB88-vdW": [-1.39, 0.33, 9.4, 10.0, 10.3], "RPBE": [-1.26, 0.35, 9.2, 9.8, 10.2], "bonds_at_the_saddle": "Si–H 2.09 Å", "log10_prefactor": 12.9}, {"step": "SiHCl2* → SiCl2* + H*", "times": "19/3", "rev-vdW-DF2": [-0.97, 0.27, 10.6, 11.0, 11.4], "r²SCAN+rVV10": [-0.96, 0.44, 8.7, 9.5, 10.1], "optB88-vdW": [-0.98, 0.25, 10.8, 11.2, 11.5], "RPBE": [-0.89, 0.42, 9.0, 9.7, 10.2], "bonds_at_the_saddle": "Si–H 2.10 Å", "log10_prefactor": 13.4}, {"step": "SiCl2* → SiCl* + Cl*", "times": "19/3", "rev-vdW-DF2": [-0.86, 0.64, 6.3, 7.5, 8.3], "r²SCAN+rVV10": [-0.87, 0.63, 6.3, 7.5, 8.3], "optB88-vdW": [-0.82, 0.59, 6.7, 7.8, 8.6], "RPBE": [-0.66, 0.44, 8.3, 9.1, 9.7], "bonds_at_the_saddle": "Si–Cl 3.13 Å", "log10_prefactor": 13.1}, {"step": "SiCl* → Cl* + Si*", "times": "19/3", "rev-vdW-DF2": [-1.47, 0.06, 11.9, 12.0, 12.0], "r²SCAN+rVV10": [-1.6, 0.08, 11.6, 11.8, 11.9], "optB88-vdW": [-1.46, 0.03, 12.1, 12.2, 12.2], "RPBE": [-1.27, 0.06, 11.9, 12.0, 12.0], "bonds_at_the_saddle": "Si–Cl 2.59 Å", "log10_prefactor": 12.5}, {"step": "SiCl3* + Cl* → SiCl4*", "times": "19", "rev-vdW-DF2": [2.46, 2.48, -13.1, -8.5, -5.3], "r²SCAN+rVV10": [2.62, 2.65, -15.0, -10.1, -6.6], "optB88-vdW": [2.39, 2.4, -12.3, -7.8, -4.7], "RPBE": [2.21, 2.21, -10.3, -6.2, -3.3], "bonds_at_the_saddle": "Cl–Si 2.79 Å", "log10_prefactor": 13.2}, {"step": "SiCl4* → SiCl4(g)", "times": "19", "rev-vdW-DF2": [2.35, 2.35, -8.3, -4.1, -1.2], "r²SCAN+rVV10": [2.31, 2.31, -7.9, -3.8, -0.9], "optB88-vdW": [2.35, 2.35, -8.2, -4.1, -1.1], "RPBE": [0.93, 0.93, 6.8, 8.4, 9.4], "log10_prefactor": 16.6}, {"step": "2 H* → H2*", "times": "16", "rev-vdW-DF2": [2.3, 2.41, -12.1, -7.6, -4.4], "r²SCAN+rVV10": [2.49, 2.59, -14.1, -9.2, -5.8], "optB88-vdW": [2.28, 2.4, -12.1, -7.5, -4.4], "RPBE": [2.16, 2.29, -10.9, -6.5, -3.5], "bonds_at_the_saddle": "H–H 0.84 Å", "log10_prefactor": 13.6}, {"step": "H2* → H2(g)", "times": "16", "rev-vdW-DF2": [0.38, 0.38, 10.9, 11.4, 11.8], "r²SCAN+rVV10": [0.42, 0.42, 10.5, 11.1, 11.5], "optB88-vdW": [0.36, 0.36, 11.2, 11.7, 12.0], "RPBE": [0.17, 0.17, 13.0, 13.1, 13.1], "log10_prefactor": 14.8}, {"step": "Ti* → Ti(s)", "times": "95/9", "reaction_energy_eV": {"rev-vdW-DF2": 0.0, "r²SCAN+rVV10": -0.03, "optB88-vdW": -0.03, "RPBE": 0.03}}, {"step": "Ti(s) + Si* → TiSi(s)", "times": "95/9", "reaction_energy_eV": {"rev-vdW-DF2": -1.29, "r²SCAN+rVV10": -1.45, "optB88-vdW": -1.22, "RPBE": -1.39}}, {"step": "5/2 TiSi(s) → 1/2 Ti5Si3(s) + Si*", "times": "38/9", "reaction_energy_eV": {"rev-vdW-DF2": 0.51, "r²SCAN+rVV10": 0.6, "optB88-vdW": 0.47, "RPBE": 0.6}}]}]}, "competing_reactions": {"fastest_steps_of_each_reactant_and_ligand": {"Ti(N(CH3)2)2Cl2*": [{"step": "Ti(N(CH3)2)2Cl2* → Ti(N(CH3)2)2Cl* + Cl*, with no saddle by assumption", "note": "Many starts of Ti(N(CH3)2)2Cl2* fell apart as they relaxed on the learned potential PET-MAD, so the simulation lets it split and rejoin with no saddle, beside any path that has one. DFT didn't test that.", "reaction_energy_eV": {"rev-vdW-DF2": -1.39, "r²SCAN+rVV10": -1.36, "optB88-vdW": -1.29, "RPBE": -1.27}}, {"step": "Ti(N(CH3)2)2Cl2* → Ti(CH3NCH2)(N(CH3)2)Cl2* + H*", "values": "as above"}, {"step": "Ti(N(CH3)2)2Cl2* → Ti(N(CH3)2)2Cl* + Cl*", "rev-vdW-DF2": [-1.39, 0.47, 8.1, 8.9, 9.4], "r²SCAN+rVV10": [-1.36, 0.58, 6.9, 7.8, 8.6], "optB88-vdW": [-1.29, 0.54, 7.3, 8.2, 8.9], "RPBE": [-1.27, 0.59, 6.8, 7.8, 8.5], "bonds_at_the_saddle": "Ti–Cl 3.01 Å", "log10_prefactor": 13.0}, {"step": "Ti(N(CH3)2)2Cl2* → Ti(N(CH3)2)2Cl2(g)", "rev-vdW-DF2": [3.4, 3.4, -14.3, -8.2, -3.9], "r²SCAN+rVV10": [3.68, 3.68, -17.3, -10.6, -6.0], "optB88-vdW": [3.46, 3.46, -14.9, -8.7, -4.4], "RPBE": [1.18, 1.18, 9.3, 11.3, 12.7], "log10_prefactor": 21.7}], "SiHCl3*": [{"step": "SiHCl3* → SiHCl2* + Cl*", "values": "as above"}, {"step": "SiHCl3* → SiCl3* + H*", "values": "as above"}, {"step": "SiHCl3* → SiHCl3(g)", "rev-vdW-DF2": [2.62, 2.62, -10.5, -5.7, -2.4], "r²SCAN+rVV10": [2.68, 2.68, -11.1, -6.3, -2.9], "optB88-vdW": [2.58, 2.58, -10.0, -5.3, -2.1], "RPBE": [1.41, 1.41, 2.5, 4.9, 6.6], "log10_prefactor": 17.3}], "H2*": [{"step": "H2* → 2 H*", "rev-vdW-DF2": [-2.3, 0.1, 11.6, 11.7, 11.8], "r²SCAN+rVV10": [-2.49, 0.1, 11.6, 11.8, 11.9], "optB88-vdW": [-2.28, 0.12, 11.4, 11.6, 11.7], "RPBE": [-2.16, 0.12, 11.4, 11.6, 11.7], "bonds_at_the_saddle": "H–H 0.84 Å", "log10_prefactor": 12.7}, {"step": "H2* → H2(g)", "values": "as above"}, {"step": "H2* + Cl* → HCl* + H*", "note": "Its top isn't a converged saddle, but is held where a learned potential's was.", "rev-vdW-DF2": [1.39, 1.59, -3.3, -0.6, 1.4], "r²SCAN+rVV10": [1.4, 1.61, -3.5, -0.7, 1.2], "optB88-vdW": [1.4, 1.6, -3.5, -0.7, 1.3], "RPBE": [1.17, 1.42, -1.5, 1.0, 2.7], "log10_prefactor": 13.4}], "N(CH3)2*": [{"step": "N(CH3)2* → CH3NCH2* + H*", "values": "as above"}]}, "the_precursor_alone": {"about": "One dose and purge of the precursor on the clean face at 400 °C, in rev-vdW-DF2's simulation.", "gases_given_off_less_taken_up_per_nm2": {"CH3NCH2(g)": 12, "H2(g)": 6.6, "Ti(N(CH3)2)2Cl2(g)": -6.4, "TiCl4(g)": 1.6, "HCN(g)": 0.59, "TiCl3(g)": 0.082}, "left_on_each_nm2": {"Ti*": 2.6, "H*": 2.2, "TiCl3*": 2.0, "C*": 0.6, "TiCl2*": 0.091, "CH3NCH*": 0.081}, "doubt": "For its gases to leave at 400 °C, the model's crowding has to weaken their binding: HCN's by at least 1.7 eV. On a real face they may stay, or react in another way.", "one_of_its_routes": "Ti(N(CH3)2)2Cl2(g) → 2/3 TiCl3* + 1/3 Ti* + 2 CH3NCH2(g) + H2(g)", "steps": [{"step": "Ti(N(CH3)2)2Cl2(g) → Ti(N(CH3)2)2Cl2*", "values": "as above"}, {"step": "Ti(N(CH3)2)2Cl2* → Ti(CH3NCH2)(N(CH3)2)Cl2* + H*", "values": "as above"}, {"step": "Ti(CH3NCH2)(N(CH3)2)Cl2* → Ti(N(CH3)2)Cl2* + CH3NCH2*", "values": "as above"}, {"step": "Ti(N(CH3)2)Cl2* → Ti(N(CH3)2)Cl* + Cl*", "times": "1/3", "rev-vdW-DF2": [-0.49, 0.41, 8.2, 8.9, 9.5], "r²SCAN+rVV10": [-0.48, 0.45, 7.8, 8.6, 9.2], "optB88-vdW": [-0.41, 0.44, 7.9, 8.7, 9.3], "RPBE": [-0.33, 0.53, 7.0, 7.9, 8.6], "bonds_at_the_saddle": "Ti–Cl 2.96 Å", "log10_prefactor": 12.6}, {"step": "Ti(N(CH3)2)Cl2* → TiCl2* + N(CH3)2*", "times": "2/3", "values": "as above"}, {"step": "Ti(N(CH3)2)Cl* → Ti(N(CH3)2)* + Cl*", "times": "1/3", "rev-vdW-DF2": [-0.39, 0.41, 8.3, 9.0, 9.5], "r²SCAN+rVV10": [-0.36, 0.45, 7.8, 8.7, 9.3], "optB88-vdW": [-0.31, 0.41, 8.3, 9.1, 9.6], "RPBE": [-0.14, 0.46, 7.7, 8.5, 9.1], "bonds_at_the_saddle": "Ti–Cl 2.90 Å", "log10_prefactor": 12.6}, {"step": "TiCl2* + Cl* → TiCl3*", "times": "2/3", "rev-vdW-DF2": [0.57, 0.94, 3.1, 4.8, 6.0], "r²SCAN+rVV10": [0.56, 0.98, 2.7, 4.5, 5.8], "optB88-vdW": [0.53, 0.9, 3.5, 5.2, 6.4], "RPBE": [0.45, 0.88, 3.7, 5.4, 6.5], "bonds_at_the_saddle": "Ti–Cl 2.91 Å", "log10_prefactor": 13.1}, {"step": "Ti(N(CH3)2)* → Ti(CH3NCH2)* + H*", "rev-vdW-DF2": [-1.59, 0.01, 13.0, 13.1, 13.1], "r²SCAN+rVV10": [-1.66, 0.02, 13.0, 13.1, 13.1], "optB88-vdW": [-1.55, 0.04, 13.0, 13.1, 13.1], "RPBE": [-1.38, 0.1, 12.7, 12.7, 12.8], "bonds_at_the_saddle": "C–H 1.39 Å", "log10_prefactor": 13.2}, {"step": "Ti(CH3NCH2)* → Ti* + CH3NCH2*", "rev-vdW-DF2": [0.24, 0.64, 6.2, 7.4, 8.2], "r²SCAN+rVV10": [0.26, 0.71, 5.5, 6.7, 7.7], "optB88-vdW": [0.29, 0.66, 5.9, 7.1, 8.0], "RPBE": [0.44, 0.72, 5.3, 6.6, 7.6], "bonds_at_the_saddle": "Ti–N 3.95 Å", "log10_prefactor": 13.0}, {"step": "Ti* + N(CH3)2* → Ti(N(CH3)2)*", "times": "2/3", "rev-vdW-DF2": [0.06, 0.7, 5.7, 7.1, 8.0], "r²SCAN+rVV10": [0.08, 0.79, 4.8, 6.3, 7.4], "optB88-vdW": [0.02, 0.62, 6.6, 7.8, 8.6], "RPBE": [-0.11, 0.44, 8.5, 9.4, 10.0], "bonds_at_the_saddle": "Ti–N 3.44 Å", "log10_prefactor": 13.3}, {"step": "CH3NCH2* → CH3NCH2(g)", "times": "2", "values": "as above"}, {"step": "2 H* → H2*", "values": "as above"}, {"step": "H2* → H2(g)", "values": "as above"}]}, "by_thermodynamics": {"about": "Each reactant's most favourable overall reaction by itself or with the film, whatever its rate, among the calculated solids and this network's gases, by rev-vdW-DF2's free energy at 300 °C.", "Ti(N(CH3)2)2Cl2": {"reaction": "48/5 Ti5Si3(s) + Ti(N(CH3)2)2Cl2(g) → 36/5 Ti5Si4(s) + TiCl2(s) + 6 TiH2(s) + 4 TiC(s) + 2 TiN(s)", "electronic energy, and free energy at 200, 300 and 400 °C with each gas at 1 bar, in eV": {"rev-vdW-DF2": [-14.68, -13.36, -12.89, -12.42], "r²SCAN+rVV10": [-15.17, -13.86, -13.39, -12.91], "optB88-vdW": [-15.42, -14.11, -13.64, -13.16], "RPBE": [-8.18, -6.87, -6.4, -5.92]}, "agreement": "The functionals agree on the sign at 300 °C, where they differ by up to 7.24 eV, or 63% of its mean size."}, "SiHCl3": {"reaction": "13/5 Ti5Si3(s) + SiHCl3(g) → 11/5 Ti5Si4(s) + 3/2 TiCl2(s) + 1/2 TiH2(s)", "electronic energy, and free energy at 200, 300 and 400 °C with each gas at 1 bar, in eV": {"rev-vdW-DF2": [-3.47, -2.26, -2.03, -1.79], "r²SCAN+rVV10": [-3.56, -2.35, -2.11, -1.88], "optB88-vdW": [-3.7, -2.49, -2.25, -2.01], "RPBE": [-1.54, -0.33, -0.09, 0.15]}, "agreement": "The functionals agree on the sign at 300 °C, where they differ by up to 2.16 eV, or 133% of its mean size."}, "H2": "none"}, "decomposition_in_the_gas": {"method": "Single points in Gaussian bases in our DFT code, on PBE0-D3(BJ) structures, for the single steps that a search with the learned potential OrbMol-v2 found likeliest. Saddles have transition-state theory's rates, and bonds that break without one a ceiling, from rejoining at every collision. The rates are for 10 Pa of the vapour in 100 Pa of N2, and are forward ones alone, so less is lost where the products rejoin. Surfaces, chains and routes of several steps aren't counted, and can be far faster. Against 5 measured rates of silanes' and aluminium alkyls' eliminations at high pressure, the rates were off by a mean factor of 18.1 in ωB97M-V, 19.8 in PBE0-D3(BJ) and 86.0 in r²SCAN-D4. As free-energy barriers, in ωB97M-V, 8 differences between them of over 0.2 eV (0.68 on average) were 29% off, and 100% had the right sign. So ωB97M-V missed our pass mark (tenfold, with differences under 50% off and 85% right in sign). No transition metal's rate was checked, nor the slowing at low pressure. These rates aren't in the simulation.", "Ti(N(CH3)2)2Cl2": {"fastest_at_400_°C": "Ti(N(CH3)2)2Cl2 → Ti(CH3NCH2)Cl2 + HN(CH3)2", "log10 of the calculated channels' forward rate per second at 200, 300 and 400 °C": {"ωB97M-V": [-5.5, -2.4, -0.1], "PBE0-D3(BJ)": [-4.7, -1.2, 0.9], "r²SCAN-D4": [-6.1, -1.7, 0.5], "ωB97M(2)": [-5.4, -2.3, -0.1], "CCSD(T)": [-5.7, -2.2, 0.0]}}, "SiHCl3": {"fastest_at_400_°C": "SiHCl3 → SiCl2 + HCl", "log10 of the calculated channels' forward rate per second at 200, 300 and 400 °C": {"ωB97M-V": [-18.0, -12.5, -8.6], "PBE0-D3(BJ)": [-16.2, -11.0, -7.4], "r²SCAN-D4": [-15.6, -10.5, -7.0], "ωB97M(2)": [-18.8, -13.1, -9.2], "CCSD(T)": [-18.4, -12.8, -8.9]}}, "H2": {"fastest_at_400_°C": "H2 → 2 H", "log10 of a ceiling on the calculated channels' forward rate per second at 200, 300 and 400 °C": {"ωB97M-V": [-39.8, -31.6, -25.8], "PBE0-D3(BJ)": [-38.0, -30.1, -24.5], "r²SCAN-D4": [-39.4, -31.3, -25.6], "ωB97M(2)": [-39.8, -31.6, -25.8], "CCSD(T)": [-40.2, -31.9, -26.1]}}}}, "simulated_growth": {"about": "Simulated every 25 °C. Growth is the metal's atoms a nm² in the last cycle, and counts from 0.15. It's unlimited, as in chemical vapour deposition, if it's over 30 or if a dose of the precursor by itself still deposits over a quarter as much after 200 to 1,900 s of it, on the shared steps, which lack any traps or routes that this cycle's add. That deposit may then still be changing, by tenfold or more. What one reactant deposits otherwise is named at about that share, and etching is a net loss of the metal. Such rates assume an endless supply of gas. Self-limited growth needn't be saturated, since the cycle may clear the residues that stop a reactant by itself. A window is where growth is self-limited, the metal's share of the deposit is within 9 at.% of the film's, the precursor doesn't go on depositing with its residues, and no foreign solid is named. One is named only if it's favoured at the end of every dose (in unlimited growth, of the precursor's), among the elements and the incomplete set of compounds, nearly all binary, that were calculated. The face also has to hold over one atom a nm² of each of its foreign elements, even if only in whole ligands, so a solid may be favoured within a window too. Of several, the one that gains most for each of its atoms is named, though another may be more stable. Where the cycles swing, and no solid passes that test in all of them, one that passes it in over half of them is named. Wherever growth passed those tests as self-limited, up to five cycles were also run with the precursor's dose 100 times as long, and likewise with that of any co-reactant with Al or Zn. The precursor's part of a deposit is its metal, and that co-reactant's is all the rest. Unless that part was then under 4.5 atoms a nm², or under 7.5 times the usual growth, whole runs followed with the dose 10 and 100 times as long, and one that swings gives its mean. A rise from one length to the next is steep if each usual dose's length adds over 0.15 atoms a nm², and over a quarter of the usual growth. Growth doesn't count as self-limited where that part passes 45 atoms a nm² (80 for the precursor on a metal, with a co-reactant of Si or B, or with one of Al or Zn where the precursor alone deposits under 0.15) with or after a steep rise, even if it then levels off. Where the hundredfold dose gave under 45, but over 13.5 and over 22.5 times the usual growth, a dose 1,000 times as long was run too, which counts only if its own rise is steep. All those runs start from the clean face, which a longer dose can poison sooner, so a rise can be missed. The amounts are given up to 400 °C, and not for the further runs. All four functionals put every checked deposition from a halide, a carbonyl or RuO4 too far uphill, by about half of its enthalpy's mean size, so a lack of growth, or etching, may be false even where they agree.", "doubt": "Any metal from the precursor by itself grows at this compound face's rates, though it would soon cover the face, so such growth may be false. The precursor's carbon has no sink in the model's main runs, so any that stays shuts the face, and limits the growth by assumption. A lack of deposition by the precursor alone, or a window's upper end, is therefore no sign that it's stable. In the other limit, if its carbon can also become graphite with no barrier, which may be too easy, the precursor alone first goes on depositing at 300 °C in rev-vdW-DF2. Only bare C atoms and chains become graphite, so any other fragments can jam the face, and delay that by over 100 K. In rev-vdW-DF2 at 275 to 400 °C a dose converts or removes nearly all of the main solid in the one layer within reach, so with a deeper reach it might go on.", "rev-vdW-DF2": {"°C": [100, 150, 200, 250, 300, 350, 400], "Ti in a cycle": [0, 0, -0.056, -1.2, -9.4, -9.4, -9.4], "Si in a cycle": [0, 0, -0.034, -0.73, -5.6, -5.6, -5.6], "Ti from the precursor alone, with no sink for its carbon": [0, 0, 0, 0.063, 0.15, 0], "the same if its residues can form solids": [0, 0, 0, 0.063, 0.56, 1.9], "Ti from the precursor alone, if its residues can form solids, and its carbon graphite, with no barrier": [0, 0, 0, 0.063, 0.56, 1.9], "C left in broken ligands by its first dose": [5.0, 5.0, 4.9, 2.6, 1.5, 0.84, 0.78], "at_200_°C_where_the_cycles_give_no_growth": {"left_on_each_nm2": {"CH3NCH*": 4.1, "H*": 3.6, "SiCl3*": 2.9, "SiCl2*": 0.39}}}, "r²SCAN+rVV10": {"°C": [100, 150, 200, 250, 300, 350, 400], "Ti in a cycle": [0, -0.019, 0, -0.1, -0.35, -1.8], "Si in a cycle": [0, 0.014, 0, -0.061, -1.1], "Ti from the precursor alone, with no sink for its carbon": [0, 0, 0, 0, 0.059, 0], "the same if its residues can form solids": [0, 0, 0, 0, 0.059], "Ti from the precursor alone, if its residues can form solids, and its carbon graphite, with no barrier": [0, 0, 0, 0, 0.059], "still_changing_in_the_last_cycle": "150 and 325 °C", "C left in broken ligands by its first dose": [3.9, 4.5, 1.6], "at_250_°C_where_the_cycles_give_no_growth": {"left_on_each_nm2": {"CH3NCH*": 3.7, "H*": 3.5, "SiCl3*": 2.8, "SiCl2*": 0.39}}}, "optB88-vdW": {"°C": [100, 150, 200, 250, 300, 350, 400], "Ti in a cycle": [0, -0.0058, -0.14, -3.4, -9.4, -9.4, -9.4], "Si in a cycle": [0, -0.0051, -0.082, -2.0, -5.6, -5.6, -5.6], "Ti from the precursor alone, with no sink for its carbon": [0, 0, 0, 0.038, 0.12, 0, 0], "the same if its residues can form solids": [0, 0, 0, 0.038, 0.12, 0.37, 1.7], "Ti from the precursor alone, if its residues can form solids, and its carbon graphite, with no barrier": [0, 0, 0, 0.038, 0.12, 0.37, 1.7], "still_changing_in_the_last_cycle": "125 °C", "C left in broken ligands by its first dose": [4.9, 4.7, 5.2, 2.8, 1.8, 1.2, 0.97], "at_200_°C_where_the_cycles_give_no_growth": {"left_on_each_nm2": {"H*": 3.2, "SiCl3*": 2.5, "SiCl2*": 0.8}}}, "RPBE": {"°C": [100, 150, 200, 250, 300, 350, 400], "Ti in a cycle": [0, -0.059, -1.2, -9.4, -9.4, -9.4, -9.4], "Si in a cycle": [0, -0.035, -0.69, -5.6, -5.6, -5.6, -5.6], "Ti from the precursor alone, with no sink for its carbon": [0, 0, 0, 0, 0, 0.024, 0.022], "the same if its residues can form solids": [0, 0, 0, 0.018, 0.02, 0.084, 0.22], "Ti from the precursor alone, if its residues can form solids, and its carbon graphite, with no barrier": [0, 0, 0, 0.018, 0.02, 0.084, 0.22], "C left in broken ligands by its first dose": [2.1, 1.6, 1.9, 1.9, 1.5, 1.0, 0.98], "at_150_°C_where_the_cycles_give_no_growth": {"left_on_each_nm2": {"Cl*": 2.8, "H*": 2.2, "SiCl3*": 1.8, "SiCl2*": 1.6}}}, "rev-vdW-DF2, if every adsorbate crowds every other": {"50 to 125 °C": "no growth of Ti5Si3, with solid TiCl3 favoured", "150 to 200 °C": "no growth of Ti5Si3", "225 to 250 °C": "self-limited growth, off the film's composition", "275 to 300 °C": "etching", "325 to 425 °C": "etching; a dose converts or removes nearly all of the main solid within reach, so the amounts may depend on that assumed depth", "450 to 600 °C": "etching; a dose converts or removes nearly all of the main solid within reach, so the amounts may depend on that assumed depth; the precursor by itself deposits more if its residues can form Ti8C5", "625 to 650 °C": "etching; a dose converts or removes nearly all of the main solid within reach, so the amounts may depend on that assumed depth; the precursor by itself deposits more if its residues can form Ti2C"}, "rev-vdW-DF2, if a metal atom can join or leave the film with one halogen, as at a kink": {"50 to 75 °C": "no growth of Ti5Si3", "100 °C": "no growth of Ti5Si3, with solid TiCl3 favoured", "125 to 200 °C": "no growth of Ti5Si3", "225 to 250 °C": "etching", "275 to 325 °C": "etching; a dose converts or removes nearly all of the main solid within reach, so the amounts may depend on that assumed depth", "350 to 475 °C": "etching, with solid C favoured; a dose converts or removes nearly all of the main solid within reach, so the amounts may depend on that assumed depth; the precursor by itself deposits more if its residues can form Ti8C5", "500 °C": "etching, with solid C favoured; a dose converts or removes nearly all of the main solid within reach, so the amounts may depend on that assumed depth; the precursor by itself deposits more if its residues can form TiC", "525 to 575 °C": "etching, with solid C favoured; a dose converts or removes nearly all of the main solid within reach, so the amounts may depend on that assumed depth", "600 to 650 °C": "etching; a dose converts or removes nearly all of the main solid within reach, so the amounts may depend on that assumed depth"}}, "one_simulated_cycle": {"about": "Cycle 100 of rev-vdW-DF2's simulation at 400 °C, on each nm². Only the largest amounts are given.", "doses": [{"dose": "Ti(N(CH3)2)2Cl2", "gases_given_off_less_taken_up": {"TiCl4(g)": 1.3, "H2(g)": 0.0063}, "left_after_its_purge": {"C*": 2.2, "H*": 2.1, "SiCl2*": 2.0, "SiCl3*": 0.063}, "change_in_solids": {"Ti5Si3(s)": -1.9, "Ti5Si4(s)": 1.5, "TiSi(s)": 0.3}}, {"dose": "SiHCl3", "gases_given_off_less_taken_up": {"SiHCl3(g)": -640, "SiCl4(g)": 290, "SiH2Cl2(g)": 220, "SiCl2(g)": 130, "H2(g)": 98, "TiCl4(g)": 8.1, "SiH3Cl(g)": 0.0069}, "left_after_its_purge": {"SiCl3*": 3.1, "C*": 2.2, "H*": 2.1, "Cl*": 0.66}, "change_in_solids": {"Ti5Si4(s)": -1.5, "TiSi(s)": -0.3}}, {"dose": "H2", "gases_given_off_less_taken_up": {"SiCl4(g)": 0.13, "HCl(g)": 0.055, "H2(g)": -0.027}, "left_after_its_purge": {"SiCl3*": 3.0, "C*": 2.2, "H*": 2.1, "Cl*": 0.48}, "change_in_solids": {}}]}, "simulated_window_up_to_400_°C": {"rev-vdW-DF2": "none", "r²SCAN+rVV10": "none", "optB88-vdW": "none", "RPBE": "none", "agreement": "No functional has one.", "rev-vdW-DF2, if every adsorbate crowds every other": "none", "rev-vdW-DF2, if a metal atom can join or leave the film with one halogen, as at a kink": "none"}}